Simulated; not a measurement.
{"formula": "Nb2Ru3Ga", "space_group": "Cmmm", "property": "electric field gradients and quadrupole couplings", "method": {"name": "r²SCAN", "program": "dft", "known_error": "In our tests on 74 crystals, 83 quadrupole couplings of various elements lay typically 10% from the measured ones, and within 25% four times in five, though small ones can be far off."}, "notes": ["The gradients are for atoms at rest. Vzz is the tensor's principal value of largest size. A coupling is the size of eQVzz/h, for the isotope's tabulated quadrupole moment Q (Stone, IAEA, INDC(NDS)-0833, 2021). A site's number counts its element's sites in the structure's order."], "caution": "Some of these results are doubtful; see the notes after them.", "structure": {"cell": {"a": 4.336, "b": 13.146, "c": 3.158}, "sites": [["Nb", "4i", 0, 0.3365, 0], ["Ru", "2c", 0.5, 0, 0.5], ["Ru", "4j", 0, 0.1653, 0.5], ["Ga", "2a", 0, 0, 0]], "relaxed_in": "r²SCAN", "starting_structure": "a calculated one from the Alexandria database"}, "values": {"sites": {"Nb": {"Vzz_1e21_V_per_m2": -1.95, "asymmetry": 0.39, "isotope": "93Nb", "quadrupole_coupling_size_MHz": 15.1, "highest_NQR_line_MHz": 2.48}, "Ru1": {"Vzz_1e21_V_per_m2": -3.63, "asymmetry": 0.06, "isotope": "101Ru", "quadrupole_coupling_size_MHz": 40.4, "highest_NQR_line_MHz": 12.1}, "Ru2": {"Vzz_1e21_V_per_m2": -2.27, "asymmetry": 0.08, "isotope": "101Ru", "quadrupole_coupling_size_MHz": 25.2, "highest_NQR_line_MHz": 7.55}, "Ga": {"Vzz_1e21_V_per_m2": 3.52, "asymmetry": 0.26, "Vzz_axis": "along c", "isotope": "69Ga", "quadrupole_coupling_size_MHz": 14.5, "highest_NQR_line_MHz": 7.35}}}, "ground_state": {"method": "r²SCAN", "program": "dft", "energy_above_hull_meV_per_atom": 99, "magnetic_order": "none"}, "notes_on_the_results": {"notes": ["By Löwdin's projections, Ga's p orbital along the axis of Vzz holds 0.71 electrons, and the two across it 0.85 each on average. These counts move charge from anions to cations, so they compare only between sites with like neighbours, and to about 0.03 electron. In our tests an imbalance of under 0.2 electron followed the gradient poorly.", "At Nb, Ru1 and Ru2, a coarser mesh of k-points may change the gradient by up to a quarter, or by 0.04 × 10²¹ V/m² where it is small."]}, "run_times": {"this_property": ["r²SCAN single point with electric field gradients (6 atoms, 4,500 k-points): 15 s on 16 vCPUs (AMD EPYC).", "r²SCAN single point with electric field gradients (6 atoms, 2,112 k-points): 43 s on 4 vCPUs (Intel Xeon).", "r²SCAN single point (6 atoms, 972 k-points): 37 s on 4 vCPUs (Intel Xeon).", "Together these used 9.3 vCPU-minutes."]}}